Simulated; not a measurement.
{"formula": "Sr2MnPd3Ge4", "space_group": "P-4m2", "property": "plasma frequency and Fermi velocity", "method": {"name": "r²SCAN", "program": "The DFT code and BoltzTraP2 26.3.1", "known_error": "In our tests on 28 metals, its plasma frequencies missed the measured ones by 13% in the median and were mostly too high, most of all in the magnets Fe and FeSn, at 1.7 and 2.6 times the measured."}, "notes": ["BoltzTraP2 interpolated the bands from 252 irreducible k-points. The sums over the Fermi surface are at 300 K, without spin–orbit coupling. The plasma frequency is Drude's, unscreened. All electrons are taken to have one mean free path λ, which isn't calculated. Correlations that make electrons heavier are left out.", "These are the figures of the magnetic order that is given, and can change much with that order.", "The remaining notes are on the crystal's structure and ground state.", "r²SCAN can give a metal moments that are too large, or that the real one lacks, and can choose the wrong order."], "caution": "The crystal's structure or ground state is in some doubt; see the notes after the results.", "structure": {"cell": {"a": 4.367, "c": 10.457}, "sites": [["Sr", "2g", 0, 0.5, 0.2533], ["Mn", "1a", 0, 0, 0], ["Pd", "1b", 0.5, 0.5, 0], ["Pd", "2g", 0, 0.5, 0.6247], ["Ge", "1c", 0.5, 0.5, 0.5], ["Ge", "1d", 0, 0, 0.5], ["Ge", "2g", 0, 0.5, 0.8719]], "relaxed_in": "r²SCAN", "starting_structure": "a calculated one from the Alexandria database"}, "values": {"plasma_frequency_eV": 4.45, "rms_fermi_velocity_1e5_m_per_s": 6.1, "resistivity_times_mean_free_path_1e-16_ohm_m2": 15.6, "lowest_plasma_frequency_eV": 2.61, "highest_plasma_frequency_eV": 5.13, "resistivity_times_mean_free_path_along_best_axis_1e-16_ohm_m2": 11.7, "resistivity_times_mean_free_path_along_worst_axis_1e-16_ohm_m2": 48.8, "spin_polarisation_of_current_percent": 25}, "ground_state": {"method": "r²SCAN", "program": "dft", "energy_above_hull_meV_per_atom": 37, "magnetic_order": "ferromagnetic", "kind_of_order_is_decided_in_this_method": false}, "notes_on_the_results": {"notes": ["The plasma frequency is 5.13 eV in the ab plane and 2.61 along c, with a root mean square of 4.45.", "The resistivity times λ is 11.7 × 10⁻¹⁶ Ω m² in the ab plane and 48.8 along c, with a harmonic mean of 15.6.", "The mean plasma frequency is 3.53 eV for the majority spin and 2.72 eV for the minority spin, which add in squares. In these sums the two spins have 0.22 and 0.19 states per eV and atom, with root-mean-square velocities of 6.54 and 5.52 × 10⁵ m/s. With one relaxation time, the current's spin polarisation is 25%, in favour of the majority spin.", "The remaining notes are on the crystal's structure and ground state.", "The magnetic order is undecided, since the lowest states are too close to rank with confidence."]}, "run_times": {"this_property": ["r²SCAN single point with band energies, 5 runs (10 atoms, 512 k-points, spin-polarised): from 29 s (bands at 50 k-points) to 93 s (bands at 320 k-points) on 16 vCPUs, summing to 5.1 min.", "BoltzTraP2, band interpolation and Boltzmann transport, 3 runs (10 atoms): from 6 s (13 bands, 50 irreducible k-points) to 11 s (14 bands, 252 irreducible k-points) on 4 vCPUs, summing to 26 s.", "Together these used 84 vCPU-minutes."]}}